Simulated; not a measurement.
{"formula": "Li4Ca3Sn2N6", "space_group": "C2/m", "property": "refractive index and optical absorption", "method": {"name": "r²SCAN by independent particles, moved to HSE06's gap, without excitons, local fields, phonons or spin–orbit coupling", "program": "dft", "known_error": "In our tests on 54 crystals with direct gaps over 1.2 eV, it missed the refractive index measured below the gap by 3% on average, while Abbe numbers were about a quarter too high, and absorption near the edge was often only half the measured."}, "notes": ["The onsets share the error of HSE06's gap. In our tests on 150 semiconductors to which it gave 1 to 4 eV, HSE06 missed the measured gap by 0.3 eV on average, and was up to about 1 eV too narrow in ionic ones.", "The remaining notes are on the crystal's structure and ground state.", "The gap in r²SCAN is typically 20 to 30% too narrow, by our tests."], "values": {"refractive_index_at_long_wavelengths": 2.29, "electronic_permittivity": 5.23, "refractive_index_at_589_nm": 2.44, "refractive_index_at_589_nm_by_polarisation": {"at 40° from c": 2.34, "along b": 2.48, "at 36° from a": 2.49}, "birefringence_at_long_wavelengths": 0.114, "birefringence_at_589_nm": 0.147, "abbe_number": null, "onset_of_direct_absorption_at_1_per_μm_eV": 2.62, "onset_above_band_gap_eV": 0.16, "onset_of_direct_absorption_at_10_per_μm_eV": 3.4, "direct_absorption_at_589_nm_per_μm": 0, "efficiency_of_an_ideal_solar_cell_0.5_μm_thick_by_direct_absorption_percent": 10.6}, "structure": {"cell": {"a": 5.894, "b": 11.01, "c": 6.255, "beta": 94.18}, "sites": [["Li", "8j", 0.1348, 0.3079, 0.8805], ["Ca", "2a", 0, 0, 0], ["Ca", "4h", 0, 0.165, 0.5], ["Sn", "4i", 0.3956, 0, 0.6963], ["N", "4i", 0.2532, 0, 0.3552], ["N", "8j", 0.2225, 0.3417, 0.1934]], "relaxed_in": "r²SCAN", "starting_structure": "a guess, made by putting other elements into a known structure and scaling its cell"}, "ground_state": {"method": "r²SCAN", "program": "dft", "energy_above_hull_meV_per_atom": 23, "magnetic_order": "none"}, "notes_on_the_results": {"notes": ["Every transition is moved up by 0.65 eV, which makes the least direct gap 2.46 eV, as in HSE06. That is also its band gap.", "The transition across r²SCAN's least direct gap, at Γ, is allowed: its Kane energy 2|p|²/m is 1.28 eV, as a mean over polarisations.", "Some polarisation reaches 1 per μm at 2.49 eV, and at 2.81 eV all of them do, a spread of 0.32 eV. The first polarisation lies at 27° from c and the last along b, 90° apart.", "Up to 9 eV, the mean ε₂, smoothed by 0.1 eV, has peaks of 6.9 at 6.0 eV and 6.9 at 7.1 eV.", "The mean index rises by 0.1724 from 656 to 486 nm, for an Abbe number of 8.3, which doesn't count, since the crystal absorbs at or near those wavelengths.", "Sunlight (AM1.5G) offers 6.6 mA/cm² above the band gap of 2.46 eV, of which a film 500 nm thick on a mirror, with no reflection at its front, absorbs 5.3. With only the radiative loss of a perfect absorber with that gap, a film's efficiency would be 10.6%."]}, "run_times": {"this_property": ["HSE06 single point with band energies (15 atoms, 45 k-points, bands at 3 k-points): 37 s on 16 vCPUs (Intel Xeon).", "r²SCAN single point with independent-particle optics (15 atoms, 90 k-points, 110 bands, k·p interpolation between the k-points): 71 s on 4 vCPUs (Intel Xeon).", "r²SCAN single point with independent-particle optics (15 atoms, 90 k-points, 1 k-point for the optics, 37 empty bands): 21 s on 4 vCPUs (Intel Xeon).", "Together these used 16 vCPU-minutes."]}}